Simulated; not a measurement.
{"formula": "SnIrO4", "space_group": "Cmmm", "property": "magnetic ground state among collinear orders", "method": {"name": "r²SCAN", "program": "The DFT code, and the DFT code for spin–orbit coupling, in r²SCAN's locally collinear form", "known_error": "On oxides and halides that come out as metals without a U in our tests, it told rightly whether a magnet has a net moment or is an antiferromagnet in 25 of 44, and gave moments to 32 of 38 that have no magnetic order. Its competing phases and elements may have used one too. Put on one zero, their energies agreed within 0.13 meV per atom in nine of ten, but about one magnetic run in fifty ended in another state."}, "notes": ["The moments are spins alone, and a site's is that within a sphere whose radius is about 0.4 of its atom's shortest bond. That holds only a third to three quarters of a 4d or 5d ion's spin.", "A label such as O1 counts that element's sites, in the structure's order.", "The values with spin–orbit coupling rest on a further run, with no atom moved and the spins started along c. All the others leave it out.", "Without a U, r²SCAN can turn an insulating oxide or halide with moments into a metal.", "The magnetic orders were compared without spin–orbit coupling, which is strong on Ir, and can change which is lowest.", "r²SCAN can give a metal moments that are too large, or that the real one lacks, and can choose the wrong order."], "caution": "Some of these results are doubtful; see the notes after them.", "structure": {"cell": {"a": 6.565, "b": 6.562, "c": 3.196}, "sites": [["Sn", "2a", 0, 0, 0], ["Ir", "2c", 0.5, 0, 0.5], ["O", "4g", 0.3161, 0, 0], ["O", "4j", 0, 0.1966, 0.5]], "relaxed_in": "r²SCAN", "starting_structure": "a calculated one from the Open Quantum Materials Database"}, "values": {"magnetic_order": "antiferromagnetic", "kind_of_order_is_decided_in_this_method": true, "net_moment_μB_per_formula_unit": 0.0, "site_moments_μB": {"Ir": [0.42, -0.42], "O1": [0.12, -0.12], "O2": [0.03, -0.03]}, "with_spin_orbit": {"sizes_of_spin_moments_μB": {"Ir": 0.31}}, "without_it_on_the_same_k_points": {"sizes_of_spin_moments_μB": {"Ir": 0.43}}, "list_of_orders": [{"order": "the ground state's order (spins opposed in none of the Ir–Ir pairs at 3.20 Å, half at 4.64 Å and all at 6.56 Å)", "energy_meV_per_magnetic_atom": -8.0}, {"order": "spins opposed in none of the Ir–Ir pairs at 3.20 Å, 3/4 at 4.64 Å and half at 6.56 Å", "energy_meV_per_magnetic_atom": -5.7}, {"order": "spins opposed in none of the Ir–Ir pairs at 3.20 Å, half at 4.64 Å and half at 6.56 Å", "energy_meV_per_magnetic_atom": -5.5}, {"order": "spins opposed in none of the Ir–Ir pairs at 3.20 Å, all at 4.64 Å and none at 6.56 Å", "energy_meV_per_magnetic_atom": -0.6}, {"order": "parallel spins", "energy_meV_per_magnetic_atom": 0}, {"order": "spins opposed in all of the Ir–Ir pairs at 3.20 Å, none at 4.64 Å and none at 6.56 Å (0.3 μB on Ir)", "energy_meV_per_magnetic_atom": 41}]}, "ground_state": {"method": "r²SCAN", "program": "The DFT code, and the DFT code for spin–orbit coupling, in r²SCAN's locally collinear form", "energy_above_hull_meV_per_atom": 94}, "notes_on_the_results": {"notes": ["By their coarse meshes of k-points, the list's energies can be several meV off.", "Spins are parallel out to 3.20 Å, and opposed in half of the Ir–Ir pairs at 4.64 Å and in half at 5.63 Å. The spins form alternating (110) layers, 4.6 Å apart.", "This is the lowest state found from 12 collinear starts. The list's distances and energies, per Ir, are from rougher runs with fewer k-points, on the structure relaxed from parallel spins. With the two compared states relaxed and with the full k-points, this state lies 6.2 meV per Ir below parallel spins. The list leaves out further states, from +19.3 up.", "Spin–orbit coupling takes the ground state's density of states at the Fermi level from 0.14 to 0.29 per eV per atom.", "The run with the coupling was started afresh, and also from larger moments. The starts ended within 0.1 meV per atom of each other, and the first is given.", "With spin–orbit coupling, Ir's spin density can point many ways within each atom, and r²SCAN has no unique form for that. The run with it takes the locally collinear form, which follows the spin's direction at each point. The gap and Ir's spin can depend strongly on that choice, and on the code. The projected form, which is the DFT code's default and takes only the spin along one axis, tends to give narrower gaps, and the multicollinear form wider ones. None is known to be the most accurate.", "The integral of the spin density's size, whatever its direction, is 0.75 μB per formula unit with the coupling and 0.96 without it."]}}